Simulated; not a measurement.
{"film": "amorphous InGaZnO₄ of low density (5.24 g/cm³)", "defect": "one H in an oxygen vacancy", "method": "Plane-wave PAW DFT in VASP 6.6.1, with the potentials In_d, Ga_d_GW, Zn, O and H, at 450 eV, in a periodic amorphous cell of about 72 metal atoms, made self-consistent at the one k-point (¼, ¼, ¼). Each run begins with a rough one in PBEsol, which in a charged cell gives a BRMIX warning, as it starts from neutral atoms. Every run is a single point at a structure that r²SCAN relaxed in our DFT code, in a cell that a learned potential had quenched. A defect's structure is a minimum from a search about one site. It needn't be the lowest there, nor its charge the stable one. The cell has one defect for about 100 O, and a uniform background cancels any charge. Its O are matched to the perfect film's by the least movement, which also names any vacant site, and a distance from the defect is from the nearest of that site and its H. r²SCAN and LAK are meta-GGAs, and HSE06 is a screened hybrid. A quadrupole coupling, as NMR sees it, is C_Q = eQV_zz/h, where V_zz is the largest principal value in size of the electric field gradient at the nucleus, with the atoms at rest and no spin. η is that tensor's asymmetry, from 0 to 1, and near 1 the sign of C_Q means little. Q is 2.85783 for ²H, −25.58 for ¹⁷O, 772 for ¹¹⁵In, 107 for ⁷¹Ga and 122 for ⁶⁷Zn, in mb (Pyykkö, Mol. Phys. 116, 1328, 2018), the last good to 8%. The cores are frozen, so their polarisation is left out. The atoms described are any H, any hydroxyl's O, the nearest metal to any H on metal and, where electrons are trapped, the nearby metal or pair of metals whose spheres gain most s electrons in r²SCAN. Beside an H, those must also match the metals that hold the electrons in our DFT code. If that leaves no O or no metal, the most changed one is added, which is that within 4 Å whose 1s level the defect moves most, up or down. In, Ga and Zn count as bonded to O within 2.65, 2.35 and 2.5 Å, and to H within 2.45, 2.2 and 2.25, and H to O within 1.3.", "film's_making": "The film is modelled by 8 cubic, periodic and stoichiometric cells of 168 atoms, with no surface and no hydrogen of their own. A learned potential cooled each from a melt, at 10 K/ps from 1,900 to 700 K, in a swollen box that it then released, which left it less dense, with wider voids. r²SCAN relaxed the cells to zero pressure, though a cube keeps a shear stress of about 1 GPa, and aged them: it put a vacancy (neutral, and +2) or a proton at each O, or a hydride beside each metal atom, relaxed, undid that and relaxed again, and kept any form that was over 0.04 eV lower with no O–O or metal–metal bond. A wider search can still find lower ones. A sputtered or ALD film isn't made so, and its structure may differ.", "known_errors": "Against PySCF's r²SCAN with all electrons in 11 small molecules, the gradients at In, Ga and Zn were on average 10 to 12% too small with the usual potentials, and 2 to 4% with semicore ones, which free the next s and p shells. With either they were about 4% too small at O, and 3% too large at H. In four cells of amorphous InGaZnO₄, semicore potentials raised In's by 10%, Ga's by 9% and Zn's by 4%. No value here is corrected for that. In five defects' cells with the usual potentials, a cutoff of 600 eV or four k-points moved an element's in r²SCAN by under 1% on average. No larger cell was tried, and no second code has repeated a film.", "lab_check": "Against seven measured couplings of Zn, Ga and O in crystalline oxides and hydroxides, r²SCAN's median miss was 20%, which misses our bar of 15%, LAK's 20% and HSE06's 18%. r²SCAN's were 20 to 26% too small at three Ga, 43% at the one Zn, and up to 17% too large at three O. With semicore potentials, which we tried afterwards, its median miss was 18%. We found none at In or H, or in a film.", "series": "Quadrupole couplings: single H atoms in oxygen vacancies in amorphous InGaZnO₄ of low density (5.24 g/cm³)", "cell": {"name": "cell 4, site 93", "atoms_with_no_defect": "In24 Ga24 Zn24 O96", "side_Å": 13.5, "film's_density_g/cm³": 5.24}, "charge": "−1", "hydrogen_is": "H on metal", "metals_about_the_vacant_site_in_the_perfect_film": "Ga2Zn", "atoms_within_4_Å_of_the_defect_or_described_below,_by_their_numbers_in_this_cell,_xyz_in_Å": "the vacant site: 0.29 0.55 0.69; H 167: 0.00 0.00 0.00; Ga 26: -0.30 -1.34 0.71; Ga 38: 2.34 1.30 0.91; In 19: 0.59 2.17 2.69; Zn 48: -1.68 2.10 -0.04; O 97: 2.29 1.09 -0.97; O 124: -2.68 0.41 0.17; O 73: -1.41 -2.31 -0.59; O 137: -0.63 1.94 -1.93; O 116: 1.18 -2.36 1.04; O 115: -1.27 -1.23 2.29; Ga 28: 1.16 2.12 -2.04; O 128: -1.21 3.17 1.64; Ga 39: -2.88 -1.06 -0.92; O 99: 2.13 3.14 1.15; Zn 53: 2.81 -1.51 1.09; O 114: 3.75 0.13 1.29; Zn 68: -3.04 -0.25 1.93; O 150: -0.60 1.63 4.41", "about_this_form": ["A wider search in r²SCAN has since found a lower form at this site and charge.", "In r²SCAN this form's highest filled level lies over the conduction edge or within 0.3 eV of it, so in a larger cell the band may take its electrons.", "The perfect film here is a lower form of the cell, to which the search for this defect led.", "Its H is bonded as at charge +1, and metals nearby trap the two further electrons. Except in Ga-rich films with no In, such forms nearly always lie over their site's form at +1 in HSE06, even with the Fermi level at the conduction edge."], "nuclei": [{"nucleus": "²H of atom 167", "is": "an H on metal", "neighbours_(and_how_many_O_each_metal_has)": "Ga at 1.55 Å (3 O); nearest O at 2.72 and 2.72 Å", "C_Q_MHz": {"r²SCAN": 0.08, "LAK": 0.084, "HSE06": 0.081}, "η": {"r²SCAN": 0.03, "LAK": 0.04, "HSE06": 0.03}}, {"nucleus": "¹⁷O of atom 99", "is": "the most changed O within 4 Å", "neighbours_(and_how_many_O_each_metal_has)": "Ga at 1.81 Å (4 O), Ga at 1.86 Å (3 O), In at 2.39 Å (4 O)", "from_the_defect_Å": 3.21, "in_the_perfect_film": "Ga at 1.86 Å (4 O), Ga at 1.88 Å (4 O), In at 2.18 Å (5 O)", "moved_from_there_Å": 0.4, "in_the_perfect_film_in_r²SCAN": {"C_Q_MHz": 6.05, "η": 0.28}, "C_Q_MHz": {"r²SCAN": 4.52, "LAK": 4.12, "HSE06": 4.76}, "η": {"r²SCAN": 0.51, "LAK": 0.52, "HSE06": 0.47}}, {"nucleus": "⁷¹Ga of atom 26", "is": "the nearest metal to an H on metal", "neighbours": "O at 1.83, 1.86 and 1.96 Å; H at 1.55 Å; nearest metal Ga at 3.06 Å", "from_the_defect_Å": 1.55, "in_the_perfect_film": "O at 1.83, 1.83, 1.86 and 1.93 Å; nearest metal Zn at 3.13 Å", "moved_from_there_Å": 0.2, "in_the_perfect_film_in_r²SCAN": {"C_Q_MHz": 10.0, "η": 0.33}, "C_Q_MHz": {"r²SCAN": -25.6, "LAK": -25.6, "HSE06": -26.2}, "η": {"r²SCAN": 0.74, "LAK": 0.75, "HSE06": 0.76}}, {"nucleus": "¹¹⁵In of atom 19", "is": "a metal with a share of the trapped electrons", "neighbours": "O at 2.16, 2.17, 2.32 and 2.39 Å; nearest metal Ga at 2.64 Å", "from_the_defect_Å": 2.59, "in_the_perfect_film": "O at 2.06, 2.12, 2.18, 2.23 and 2.35 Å; nearest metal Zn at 3.11 Å", "moved_from_there_Å": 0.96, "s_electrons_gained_in_r²SCAN": 0.15, "in_the_perfect_film_in_r²SCAN": {"C_Q_MHz": 335, "η": 0.99}, "C_Q_MHz": {"r²SCAN": -251, "LAK": -254, "HSE06": -271}, "η": {"r²SCAN": 0.63, "LAK": 0.59, "HSE06": 0.61}}, {"nucleus": "⁷¹Ga of atom 38", "is": "a metal with a share of the trapped electrons", "neighbours": "O at 1.86, 1.88 and 1.90 Å; nearest metal In at 2.64 Å", "from_the_defect_Å": 2.19, "in_the_perfect_film": "O at 1.85, 1.85, 1.86 and 1.86 Å; nearest metal Zn at 2.87 Å", "moved_from_there_Å": 0.45, "s_electrons_gained_in_r²SCAN": 0.09, "in_the_perfect_film_in_r²SCAN": {"C_Q_MHz": -7.6, "η": 0.79}, "C_Q_MHz": {"r²SCAN": 22.4, "LAK": 22.5, "HSE06": 22.9}, "η": {"r²SCAN": 0.74, "LAK": 0.68, "HSE06": 0.75}}], "other_atoms_within_4_Å": {"columns": "the atom (and its neighbours), its distance from the defect in Å, C_Q in MHz in the perfect film in r²SCAN, the same here in r²SCAN, LAK and HSE06, and η here in r²SCAN", "rows": ["Zn 48 (4 O, was 5 O) 2.61 -8.4 19.4 19.9 19.7 0.21", "O 97 (InGa2) 2.66 5.08 5.24 4.84 5.46 0.29", "O 124 (GaZn2) 2.72 5.08 5.71 5.39 5.79 0.46", "O 73 (In2Ga2) 2.77 2.68 2.37 2.21 2.43 0.48", "O 137 (Ga2Zn) 2.81 5.34 5.57 5.20 5.74 0.47", "O 116 (GaZn2) 2.84 4.86 4.91 4.38 5.12 0.45", "O 115 (Ga2Zn) 2.85 -4.69 -4.79 -4.50 -4.99 0.76", "Ga 28 (4 O) 3.16 -17.8 16.7 16.7 17.3 0.94", "O 128 (InZn3) 3.17 1.70 -1.51 -1.51 -1.49 0.75", "Ga 39 (4 O) 3.21 -21.5 21.1 21.2 22.0 0.88", "Zn 53 (3 O) 3.28 55.1 50.9 51.7 52.0 0.44", "O 114 (InGaZn) 3.54 6.19 6.31 5.86 6.51 0.47", "Zn 68 (4 O) 3.61 22.4 22.8 23.3 23.2 0.82", "O 150 (InGaZn) 3.97 5.29 4.86 4.41 5.06 0.54"]}, "run_times": ["r²SCAN ground state, with core levels and field gradients, in VASP, 2 runs (168 atoms): 601 to 714 s each on 16 vCPUs (Intel Xeon).", "LAK ground state, with core levels and field gradients, in VASP (168 atoms): 801 s on 16 vCPUs (Intel Xeon).", "HSE06 ground state, with core levels and field gradients, in VASP (168 atoms): 3,862 s on 16 vCPUs (AMD EPYC)."]}